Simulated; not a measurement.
{"formula": "Mg14CuBi", "space_group": "P-6m2", "property": "relaxed structure and formation energy", "method": {"name": "r²SCAN", "program": "dft", "known_error": "On alloys and other crystals with few anions or none in our tests, it missed measured formation enthalpies by 0.05 eV per atom and volumes by 1.5% on average. Its competing phases and elements may have used any of our builds. Put on one zero, their energies agreed within 0.13 meV per atom in nine of ten, but about one magnetic run in fifty ended in another state."}, "notes": ["A learned potential took the relaxation's first steps, and DFT finished it. No distortion of lower symmetry was looked for, except any that an order of spins or orbitals brings, so the crystal may be unstable against one.", "The values with spin–orbit coupling rest on a further run, with no atom moved. All the others leave it out.", "The hull is built from a list of measured and predicted phases of these elements, in the same method. Most of those were relaxed by a learned potential and then loosely by DFT, which in a few left the potential's cell as it was.", "In our tests the cohesive energies of 22 transition metals missed by 0.4 eV per atom on average, and a compound carries its elements' errors in proportion.", "Without spin–orbit coupling, which lowers free atoms of Tl, Pb, Bi and Po, the cohesive energy is too high.", "The states at the Fermi level are averaged over about 0.1 eV.", "A label such as Mg1 counts that element's sites, in the structure's order.", "The formation energy is relative to hcp Mg, fcc Cu and rhombohedral Bi.", "The relaxed crystal is itself among the listed phases, one from the Materials Project."], "caution": "Some of these results are doubtful; see the notes after them.", "structure": {"cell": {"a": 6.302, "c": 10.214}, "sites": [["Mg", "2g", 0, 0, 0.2518], ["Mg", "3j", 0.8359, 0.1641, 0], ["Mg", "3k", 0.8326, 0.1674, 0.5], ["Mg", "6n", 0.4985, 0.5015, 0.2359], ["Cu", "1c", "1/3", "2/3", 0], ["Bi", "1d", "1/3", "2/3", 0.5]], "relaxed_in": "r²SCAN", "before_relaxation": {"source": "a calculated one from the Alexandria database", "space_group": "P-6m2", "cell": {"a": 6.354, "c": 10.236}, "sites": [["Mg", "2g", 0, 0, 0.2535], ["Mg", "3j", 0.8365, 0.1635, 0], ["Mg", "3k", 0.8317, 0.1683, 0.5], ["Mg", "6n", 0.499, 0.501, 0.2369], ["Cu", "1c", "1/3", "2/3", 0], ["Bi", "1d", "1/3", "2/3", 0.5]]}}, "values": {"formation_energy_eV_per_atom": 0.011, "energy_above_hull_meV_per_atom": 79, "cohesive_energy_eV_per_atom": 1.87, "band_gap_eV": 0.0, "states_at_fermi_level_per_eV_per_atom": 0.39, "unenhanced_sommerfeld_coefficient_mJ_per_K2_per_mol_of_atoms": 0.93, "density_g_per_cm3": 2.9, "volume_Å3_per_atom": 21.96, "magnetic_order": "none", "formation_energy_with_spin_orbit_eV_per_atom": 0.016, "band_gap_with_spin_orbit_eV": 0.0, "states_at_fermi_level_with_spin_orbit_per_eV_per_atom": 0.38, "dimensions_of_bonding": 3, "is_polar": false, "nearest_neighbours_Å": {"Mg–Cu": 3.01, "Mg–Mg": 3.03, "Mg–Bi": 3.15}, "neighbours": {"Mg1": "12 Mg (3 at 3.12, 3 at 3.13 and 6 at 3.16 Å) [anticuboctahedron]", "Mg2": "10 Mg at 3.03 to 3.20 Å and 2 Cu at 3.15 Å [anticuboctahedron]", "Mg3": "10 Mg at 3.12 to 3.26 Å and 2 Bi at 3.15 Å [anticuboctahedron]", "Mg4": "1 Cu at 3.01 Å, 10 Mg at 3.03 to 3.26 Å and 1 Bi at 3.24 Å [anticuboctahedron]", "Cu": "12 Mg (6 at 3.01 and 6 at 3.15 Å) [anticuboctahedron]", "Bi": "12 Mg (6 at 3.15 and 6 at 3.24 Å) [anticuboctahedron]"}, "lowest_mixture_of_other_formulas": [{"formula": "Mg", "share_of_atoms": 0.656}, {"formula": "Mg2Cu", "space_group": "Fddd", "share_of_atoms": 0.188, "formation_energy_eV_per_atom": -0.095, "structure_is_from": "the Materials Project"}, {"formula": "Mg3Bi2", "space_group": "Ia-3", "share_of_atoms": 0.156, "formation_energy_eV_per_atom": -0.324, "structure_is_from": "the Materials Project"}], "energy_above_that_mixture_meV_per_atom": 79}, "notes_on_the_results": {"notes": ["Learned potentials relaxed some other structures of this formula and put them higher, and DFT didn't calculate them, so one may still be lower. The nearest is in space group Amm2, and is estimated to lie about 10 meV per atom higher.", "No moments survive from a start with parallel spins."]}, "run_times": {"relaxation_and_ground_state": ["The learned potential PET-MAD, first guess at the structure, which DFT may not use (16 atoms): 14 s on 4 vCPUs (AMD EPYC).", "r²SCAN single point, 3 runs (16 atoms): from 22 s (144 k-points, light settings) to 57 s (144 k-points, spin-polarised, light settings) on 4 vCPUs (Intel Xeon), summing to 2.1 min.", "r²SCAN single point (16 atoms, 847 k-points): 17 s on 16 vCPUs (AMD EPYC).", "r²SCAN relaxation, 2 runs (16 atoms, 4 steps): 13 s (144 k-points) and 19 s (847 k-points) on 16 vCPUs.", "r²SCAN single point with band energies (16 atoms, 196 k-points, bands at 88 k-points): 16 s on 16 vCPUs (AMD EPYC).", "r²SCAN single point with density of states (16 atoms, 75 k-points, 600-point k-mesh for the density of states): 12 s on 16 vCPUs (Intel Xeon).", "r²SCAN+SOC single point with density of states (16 atoms, 75 k-points, 600-point k-mesh for the density of states): 38 s on 16 vCPUs (Intel Xeon).", "Together these used 40 vCPU-minutes."]}}